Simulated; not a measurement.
{"formula": "ReB2", "space_group": "P6_3/mmc", "property": "sound speeds, the Debye temperature, and rough estimates of the thermal conductivity", "method": {"name": "Christoffel's equation for sound, starting from the crystal as relaxed in r²SCAN+rVV10", "program": "dft", "run_in": "r²SCAN+rVV10", "by_quantity": ["Debye temperature, longitudinal speed of sound, transverse speed of sound: r²SCAN+rVV10, from the elastic constants"], "in_general": "The elastic constants, from strained cells in the ground state's own method, give the speeds and the Debye temperature. Cahill's model gives the conductivity of a glass, and Slack's formula a rough one for the crystal, with no scattering calculated and the anharmonicity guessed from Poisson's ratio. In our test on 51 measured crystals, with r²SCAN's elastic constants, Slack's was typically off by a factor of 2.6, either way. The ground state's own program gives the stresses. Our own scripts fit the elastic constants to them, and apply the published formulas."}, "values": {"longitudinal_sound_speed_of_a_polycrystal_in_km/s": 7.68, "shear_sound_speed_of_a_polycrystal_in_km/s": 4.81, "Debye_mean_of_the_sound_speeds_in_km/s": 5.26, "highest_sound_speed_in_any_direction_in_km/s": 9.24, "lowest_sound_speed_in_any_direction_in_km/s": 4.51, "acoustic_impedance_of_a_polycrystal_in_MRayl": 97.8, "Debye_temperature_from_the_elastic_constants_in_K": 753, "least_lattice_thermal_conductivity_at_300_K_by_Cahill's_model_in_W/(m_K)": 1.61, "lattice_thermal_conductivity_at_300_K_by_Slack's_formula_in_W/(m_K)": null}, "structure": {"cell": {"a": 2.898, "c": 7.456}, "sites": [["Re", "2c", "1/3", "2/3", 0.25], ["B", "4f", "1/3", "2/3", 0.5481]], "relaxed_in": "r²SCAN+rVV10", "starting_structure": "a measured one from the Crystallography Open Database"}, "notes_on_the_results": {"notes": ["Sound, from the elastic constants by the DFT code's r²SCAN+rVV10: in a polycrystal 7.68 km/s lengthwise and 4.81 in shear, from a bulk modulus of 359 GPa, a shear modulus of 295 GPa and a density of 12.73 g/cm³. Its acoustic impedance is 97.8 MRayl.", "The three waves' speeds in km/s are 7.31, 4.70 and 4.51 along a; 9.24, 4.70 and 4.70 along c. Over all directions they range from 4.51 to 9.24.", "Debye temperature: 753 K, from a mean speed of 5.26 km/s, which is over the single crystal's directions and weights the slowest waves most.", "Cahill's model gives 1.61 W/(m K) at 300 K for the conductivity that its lattice would have as a glass, which is roughly the least that it could have.", "In r²SCAN+rVV10 it is a metal, whose electrons carry and scatter heat, so Slack's estimate is left out."]}, "run_times": {"this_calculation": ["r²SCAN+rVV10 relaxation in a fixed cell for the elastic constants, 4 runs (6 atoms, 4,761 k-points): from 5 s (3 steps) to 68 s (4 steps) on 16 vCPUs, summing to 1.9 min."]}}